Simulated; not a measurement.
{"series": "Core levels after adsorption of CFx on bare Rh(111)", "what_changes": "the number of F", "about": "These values are gathered from the members' own records, and the series may have further members that aren't given here. A pair of members is compared in the methods that have both. The methods disagree on it if two put it in opposite orders, each by more than any stated margin, and it's otherwise too close to tell if one is within that margin. Signs are counted likewise. A percentage is null where the mean size is within the margin. Agreement between methods doesn't show that they're right.", "quantities": [{"quantity": "C 1s binding energy from the Fermi level, in eV", "methods_and_checks": ["Plane-wave PAW DFT in VASP 6.6.1, as the difference of total energies with and without a core hole, corrected on a surface for the hole's periodic images. Each functional takes the same structure, which r²SCAN+rVV10 in our DFT code relaxed, mostly from a learned potential's proposal. Each element's binding energies are tied to one measured line, so the functionals' agreement on their size shows little, and it's their changes between members that test them. The runs have a frozen core, and on our test molecules r²SCAN's 2p shifts of Al, Si, P and S were on average 6 to 7% larger than all-electron PySCF's, by up to 0.6 eV, and some metals' were off by as large a share or more. A small shift whose initial- and final-state parts nearly cancel can be off by a larger one. A member with unlike atoms of an element gives the sort that its note names. Unless the quantity names an element, that atom can be of another element from one member to the next, as the one that binds comes first. Outside metals each face has its own zero, its vacuum level, so a change of binding energy between faces includes that of their potentials, and spectra wouldn't show it as it stands. Members can differ in their site and coverage, and their own records have the known errors."], "members": [{"member": "CF", "note": "1s of C in CF, bonded to F, and to 3 Rh of the surface; its sort is unchecked against measurements", "r²SCAN": 285.4, "RPBE": 285.43, "PBEsol": 285.63}, {"member": "CF2", "note": "1s of C in CF2, bonded to 2 F, and to 2 Rh of the surface; its sort is unchecked against measurements", "r²SCAN": 286.93, "RPBE": 286.93, "PBEsol": 287.11}, {"member": "CF3", "note": "1s of C in CF3, bonded to 3 F, and to Rh of the surface; its sort is unchecked against measurements", "r²SCAN": 289.23, "RPBE": 289.08, "PBEsol": 289.17}], "agreement": {"margin": 0.1, "all methods": {"on_each_member's_sign": {"agree": 3, "disagree": 0}, "on_each_pair's_order": {"agree": 3, "disagree": 0}}, "RPBE against r²SCAN": {"on_each_member's_sign": {"agree": 3, "disagree": 0}, "on_each_pair's_order": {"agree": 3, "disagree": 0}, "mean_difference": -0.04, "mean_absolute_difference_as_percent_of_the_mean_size": 0.0, "mean_absolute_difference_in_changes_between_members_as_percent_of_their_mean_size": 4.7}, "PBEsol against r²SCAN": {"on_each_member's_sign": {"agree": 3, "disagree": 0}, "on_each_pair's_order": {"agree": 3, "disagree": 0}, "mean_difference": 0.117, "mean_absolute_difference_as_percent_of_the_mean_size": 0.1, "mean_absolute_difference_in_changes_between_members_as_percent_of_their_mean_size": 7.6}}}, {"quantity": "F 1s binding energy from the Fermi level, in eV", "methods_and_checks": ["Plane-wave PAW DFT in VASP 6.6.1, as the difference of total energies with and without a core hole, corrected on a surface for the hole's periodic images. Each functional takes the same structure, which r²SCAN+rVV10 in our DFT code relaxed, mostly from a learned potential's proposal. Each element's binding energies are tied to one measured line, so the functionals' agreement on their size shows little, and it's their changes between members that test them. The runs have a frozen core, and on our test molecules r²SCAN's 2p shifts of Al, Si, P and S were on average 6 to 7% larger than all-electron PySCF's, by up to 0.6 eV, and some metals' were off by as large a share or more. A small shift whose initial- and final-state parts nearly cancel can be off by a larger one. A member with unlike atoms of an element gives the sort that its note names. Unless the quantity names an element, that atom can be of another element from one member to the next, as the one that binds comes first. Outside metals each face has its own zero, its vacuum level, so a change of binding energy between faces includes that of their potentials, and spectra wouldn't show it as it stands. Members can differ in their site and coverage, and their own records have the known errors."], "members": [{"member": "CF", "note": "1s of F in CF, bonded to C; its sort is unchecked against measurements", "r²SCAN": 685.76, "RPBE": 685.8, "PBEsol": 685.81}, {"member": "CF2", "note": "1s of F in CF2, bonded to C; its sort is unchecked against measurements", "r²SCAN": 685.5, "RPBE": 685.5, "PBEsol": 685.52}, {"member": "CF3", "note": "1s of F in CF3, bonded to C; its sort is unchecked against measurements", "r²SCAN": 685.73, "RPBE": 685.7, "PBEsol": 685.68}], "agreement": {"margin": 0.1, "all methods": {"on_each_member's_sign": {"agree": 3, "disagree": 0}, "on_each_pair's_order": {"agree": 2, "disagree": 0, "too_close_to_tell": 1}}, "RPBE against r²SCAN": {"on_each_member's_sign": {"agree": 3, "disagree": 0}, "on_each_pair's_order": {"agree": 2, "disagree": 0, "too_close_to_tell": 1}, "mean_difference": 0.00333, "mean_absolute_difference_as_percent_of_the_mean_size": 0.0, "mean_absolute_difference_in_changes_between_members_as_percent_of_their_mean_size": 26.9}, "PBEsol against r²SCAN": {"on_each_member's_sign": {"agree": 3, "disagree": 0}, "on_each_pair's_order": {"agree": 2, "disagree": 0, "too_close_to_tell": 1}, "mean_difference": 0.00667, "mean_absolute_difference_as_percent_of_the_mean_size": 0.0, "mean_absolute_difference_in_changes_between_members_as_percent_of_their_mean_size": 38.5}}}, {"quantity": "shift from the substrate's own line, of a surface atom that the species has changed, in eV", "methods_and_checks": ["Plane-wave PAW DFT in VASP 6.6.1, as the difference of total energies with and without a core hole, corrected on a surface for the hole's periodic images. Each functional takes the same structure, which r²SCAN+rVV10 in our DFT code relaxed, mostly from a learned potential's proposal. Each element's binding energies are tied to one measured line, so the functionals' agreement on their size shows little, and it's their changes between members that test them. The runs have a frozen core, and on our test molecules r²SCAN's 2p shifts of Al, Si, P and S were on average 6 to 7% larger than all-electron PySCF's, by up to 0.6 eV, and some metals' were off by as large a share or more. A small shift whose initial- and final-state parts nearly cancel can be off by a larger one. A member with unlike atoms of an element gives the sort that its note names. Unless the quantity names an element, that atom can be of another element from one member to the next, as the one that binds comes first. Outside metals each face has its own zero, its vacuum level, so a change of binding energy between faces includes that of their potentials, and spectra wouldn't show it as it stands. Members can differ in their site and coverage, and their own records have the known errors."], "members": [{"member": "CF", "note": "3d5/2 of surface Rh bonded to 9 Rh, and to C of the species; its sort is unchecked against measurements", "r²SCAN": -0.14, "RPBE": -0.16, "PBEsol": -0.18}, {"member": "CF2", "note": "3d5/2 of surface Rh bonded to 9 Rh, and to C of the species; its sort is unchecked against measurements", "r²SCAN": -0.14, "RPBE": -0.17, "PBEsol": -0.19}, {"member": "CF3", "note": "3d5/2 of surface Rh bonded to 9 Rh, and to C of the species; its sort is unchecked against measurements", "r²SCAN": 0.06, "RPBE": -0.01, "PBEsol": -0.04}], "agreement": {"margin": 0.1, "all methods": {"on_each_member's_sign": {"agree": 2, "disagree": 0, "too_close_to_tell": 1}, "on_each_pair's_order": {"agree": 2, "disagree": 0, "too_close_to_tell": 1}}, "RPBE against r²SCAN": {"on_each_member's_sign": {"agree": 2, "disagree": 0, "too_close_to_tell": 1}, "on_each_pair's_order": {"agree": 2, "disagree": 0, "too_close_to_tell": 1}, "mean_difference": -0.04, "mean_absolute_difference_as_percent_of_the_mean_size": 35.3, "mean_absolute_difference_in_changes_between_members_as_percent_of_their_mean_size": 25.0}, "PBEsol against r²SCAN": {"on_each_member's_sign": {"agree": 2, "disagree": 0, "too_close_to_tell": 1}, "on_each_pair's_order": {"agree": 2, "disagree": 0, "too_close_to_tell": 1}, "mean_difference": -0.0633, "mean_absolute_difference_as_percent_of_the_mean_size": 55.9, "mean_absolute_difference_in_changes_between_members_as_percent_of_their_mean_size": 30.0}}}]}